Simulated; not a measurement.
{"formula": "Nb3SeI6Br", "space_group": "P3m1", "property": "Bader charges", "method": {"name": "r²SCAN+rVV10, with Bader's analysis of the density", "program": "our DFT code", "known_error": "In our tests on over 100 crystals, our DFT code's and VASP's mean charges of an element differed by 0.01 e in the median, and by about 0.3 e at most, in perchlorates, where our DFT code's match a calculation with all the electrons."}, "notes": ["Sites are numbered by element in the order of the structure's list, and are given only where an element's atoms differ by 0.05 e or more.", "A Bader charge is not an oxidation state: in a salt it's usually smaller, and in an alloy it also counts how the atoms share the space.", "Our own script averages the atoms' charges, and gives any maximum of the density on a bond between two like atoms of a non-metal or metalloid to those atoms.", "The values leave out spin–orbit coupling."], "caution": "The crystal's structure or ground state is in some doubt; see the notes after the results.", "values": {"mean_charges_e": {"Nb": 1.33, "Se": -0.76, "I": -0.43, "Br": -0.63}, "charges_of_unlike_sites_e": {"I1": -0.47, "I2": -0.39}, "mean_basin_volumes_Å3": {"Nb": 15.3, "Se": 28.5, "I": 38.4, "Br": 32.2}}, "structure": {"cell": {"a": 7.543, "c": 6.834}, "sites": [["Nb", "3d", 0.1321, 0.8679, 0], ["Se", "1a", 0, 0, 0.2701], ["I", "3d", 0.502, 0.498, 0.2308], ["I", "3d", 0.8304, 0.1696, 0.7284], ["Br", "1b", "1/3", "2/3", 0.811]], "relaxed_in": "r²SCAN+rVV10", "starting_structure": "a calculated one, made by putting other elements into a structure from the Materials Project or the Crystallography Open Database and relaxing it with the learned potential PET-OMat"}, "ground_state": {"method": "r²SCAN+rVV10", "program": "our DFT code", "energy_above_hull_meV_per_atom": 18, "magnetic_order": "none"}, "notes_on_the_results": {"notes": ["The remaining notes are on the crystal's structure and ground state.", "At its size, the gap in r²SCAN+rVV10 is typically 20 to 40% too narrow, by our tests, and can be under half the real one."]}, "run_times": {"this_property": ["Our DFT code, r²SCAN+rVV10 single point with Bader charges (11 atoms, 150 k-points): 62 s on 4 vCPUs (Intel Xeon)."]}}